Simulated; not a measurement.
{"material": "A free film of polar orthorhombic (Pca2₁) ZrO2 with (101) faces, 8 layers of cations thick, at its crystal's own lattice, with 1 × (HCl taken up) on each face of the cell", "series": ["A free film of polar orthorhombic (Pca2₁) ZrO2 with (101) faces, 8 layers of cations thick, at its crystal's own lattice, with both faces ended alike. What changes is the ending.", "A free film of a compound in the phase polar orthorhombic (Pca2₁) with (101) faces, 8 layers of cations thick, at its crystal's own lattice, with 1 × (HCl taken up) on each face of the cell. What changes is the compound.", "A free film of ZrO2 with faces that come from the fluorite cube's {110}, 8 layers of cations thick, at its crystal's own lattice, with 1 × (HCl taken up) on each face of the cell. What changes is the phase and its face.", "A free film of polar orthorhombic (Pca2₁) ZrO2 with (101) faces, 8 layers of cations thick, at its crystal's own lattice, with n × (HCl taken up) on each face of the cell. What changes is the number n."], "method": "Plane-wave PAW DFT in VASP 6.6.1, with static nuclei and a 600 eV cutoff, on a neutral periodic film of Zr16O32Cl2H2 with 14 Å of vacuum and a dipole correction. It was cut from the crystal's r²SCAN+rVV10 structure (indexed on a cell of 5.273, 5.062 and 5.085 Å at 90.0°, 90.0° and 90.0°), with a face of 5.062 × 7.325 Å at 90.0°. Energies are on a 2×1 k-mesh that is shifted off Γ. Levels are on a 2×2 one with Γ, which can miss a band's edge, and so are HSE06's energies, as differences from r²SCAN+rVV10's. One-shot HSE06 is HSE06's energy and levels on r²SCAN+rVV10's orbitals, without self-consistency. There is no vibrational energy, substrate or electrode. The learned potential PET-MAD, with an electrostatic term of ours, relaxed 1160 arrangements of a face on 2 cuts of the crystal, with the inside held, and then 92 whole films. It also relaxed 5 starts made from the forms that like films take at another thickness or strain, in a smaller cell or in a like compound. This film comes from such a start. With steps from PET-MAD, r²SCAN+rVV10 relaxed 11 structures, and this is the lowest that keeps the phase. The others ended +0.03, -0.65, -0.68, -0.68, -0.68, -0.78, -0.88, -0.91, -1.02 and -1.14 eV from it. One that only DFT keeps may have little or no barrier against leaving its phase. No larger cell was searched, and no other phase unless this film or a like one fell into it. Every atom was free, with no symmetry. The other functionals' values are single points on that structure and on its crystal's. By our own marks, a film keeps its phase if at most a twentieth of its middle layers' bonds break, as few are new, and as vectors they lie within 0.35 Å of the crystal's on average. A bond that moves by over 1.2 Å counts as broken.", "known_errors": ["We have no measured energy for this sort of ending.", "The crystals' ionisation energies in HSE06, one-shot or self-consistent, against 9 from photoemission on oxides and GaN: 7% off on average (our mark is 10%), and 3 are too large in size; the changes between them are 71% off (mark 50%), and 24 of 27 go the right way. This missed our marks.", "A search with twice the effort, from another seed, found a lower form, by over 0.02 J/m², in 3 of 34 films with an ending or moved ions that keep their phase. The largest gain was 0.09 J/m², or 8% of their mean surface energy.", "The records give the forms so found, but a film with no such start may have missed as much.", "With hydrogen on the faces, the levels depend on which of several nearly tied arrangements is lowest. In 33 of our first 94 watered films with several forms, those within 0.1 eV of each other differed by over 0.5 eV in the vacuum's step, and by up to 1.9 eV, or 30% of an ionisation energy.", "In PBEsol, Quantum ESPRESSO's energies for each area differ from VASP's by 1.1% on average, in 82 of our bare films.", "On average over the 319 of our bare ZrO2 films that had both, one-shot HSE06 differs from self-consistent HSE06 by 0.2% in the energy for each area, +0.05 eV (+0.6%) in the ionisation energy and +0.12 eV (+2.4%) in the gap."], "doubts": ["Some of these results are doubtful; see the notes after them."], "thickness_at_the_crystal's_density_nm": 1.46, "r²SCAN+rVV10_phase": "Of the 81 bonds that its middle has as cut, it has broken 1, and it has made 1 new. As vectors they lie 0.23 Å from the crystal's. The coordination there is 6.5. So it keeps its phase. It is only metastable, as another film that was found lies 1.14 eV a cell (71 meV per cation) lower in r²SCAN+rVV10, at the same lattice. Of the 81 bonds that that one's middle has as cut, it has broken 15, and it has made 9 new. As vectors they lie 0.69 Å from the crystal's. The coordination there is 6.7. So it has left its phase, as it was cut. Of the compound's crystals that we calculated, each turned and strained to fit, the nearest to its middle is polar orthorhombic (Pca2₁), with the atoms a root-mean-square 0.10 Å off, and the next is non-polar orthorhombic (Pbcn), at 0.36 Å. So it may be the same phase turned or shifted.", "energies": {"about": "The film's energy over that of its crystal and the gases, for the area of its two faces, so it's their mean. The cell takes up 2 HCl, as free molecules at 0 K.", "excess_energy_J_per_m2": {"r²SCAN+rVV10": 1.026, "r²SCAN": 0.841, "PBEsol": 0.781, "LDA": 0.889, "one-shot HSE06": 0.735, "spread_as_percent_of_the_main_value": 28}, "the_compound's_usual_phase": "monoclinic (P2₁/c)", "the_film's_energy_over_that_phase's_crystal_and_the_gases_meV_per_cation": {"r²SCAN+rVV10": 331.5, "r²SCAN": 293.3, "PBEsol": 278.2, "LDA": 297.2, "one-shot HSE06": 275.0}, "its_own_crystal's_part_of_that_meV_per_cation": {"r²SCAN+rVV10": 34.8, "r²SCAN": 50.0, "PBEsol": 52.3, "LDA": 40.1, "one-shot HSE06": 62.4}, "coverage": "2.70 × (HCl taken up) per nm²", "energy_of_the_change_from_the_bare_film_eV": {"for": "each (HCl taken up)", "r²SCAN+rVV10": -2.587, "r²SCAN": -2.454, "PBEsol": -2.321, "LDA": -2.625, "one-shot HSE06": -2.419, "methods_agree_on_the_sign": "yes"}}, "r²SCAN+rVV10_stress": {"about": "The film's stress beyond its crystal's, as the mean of its two faces. It's positive where a face would shrink, and x is along the cell's first axis.", "excess_stress_N_per_m": {"xx": -2.74, "yy": 0.43, "xy": 0.79}}, "r²SCAN+rVV10_polarisation": {"the_crystal's_bound_charge_by_formal_charges": "0.91 e on each face of the cell (39 μC/cm²), positive on the bottom", "cations'_mean_shift_against_the_anions_along_x_y_and_the_normal_A": {"in_the_crystal": [0.0, -0.201, -0.208], "in_the_film's_middle": [-0.011, -0.142, -0.054]}, "about_that_shift": "The film's is the crystal's, plus the mean change in each middle cation's offset from the centre of the 8 anions that are its nearest in the unstrained crystal.", "that_shift_in_the_middle_along_the_crystal's_as_percent_of_it": 48}, "levels_eV": {"the_top's_vacuum_over_the_bottom's": {"r²SCAN+rVV10": 1.55, "r²SCAN": 1.56, "PBEsol": 1.4, "LDA": 1.4}, "about_the_edges": "Against the vacuum beside each face. The film's own edges are its last filled and first empty levels, wherever in the film they lie. The crystal's edges are those of the bulk, placed by the mean potential at the middle layers' cations, so they leave out surface states and confinement.", "the_film's_own_edges": {"r²SCAN+rVV10": {"top": {"ionisation_energy": 8.34, "electron_affinity": 5.35}, "bottom": {"ionisation_energy": 6.79, "electron_affinity": 3.79}, "gap": 2.99}, "one-shot HSE06": {"top": {"ionisation_energy": 9.08, "electron_affinity": 4.88}, "bottom": {"ionisation_energy": 7.52, "electron_affinity": 3.32}, "gap": 4.2}}, "the_crystal's_edges": {"r²SCAN+rVV10": {"top": {"ionisation_energy": 9.08, "electron_affinity": 4.69}, "bottom": {"ionisation_energy": 7.52, "electron_affinity": 3.14}, "gap": 4.38}, "one-shot HSE06": {"top": {"ionisation_energy": 9.82, "electron_affinity": 4.22}, "bottom": {"ionisation_energy": 8.27, "electron_affinity": 2.67}, "gap": 5.6}}, "change_in_the_crystal's_ionisation_energy_from_the_bare_film_as_the_faces'_mean": {"r²SCAN+rVV10": 1.51, "one-shot HSE06": 1.52, "methods_agree_on_the_sign": "yes"}}, "r²SCAN+rVV10_structure": {"about": "Coordinations are Hoppe's effective ones, with their weighted bond lengths. An anion's charge is Bader's, with its hydrogens'. A face's anions are those down to 1.2 Å under its outer layer of cations.", "space_group_within_0.05_A": "P1", "its_cut_leaves_two_like_faces": false, "the_crystal": {"coordination": 6.8, "bond_A": 2.148, "bader_charge_e": 2.68, "anions": ["4 O on 3 cations at 2.12 Å, -1.33 e", "4 O on 4 cations at 2.19 Å, -1.35 e"]}, "layers_of_cations_from_the_top": {"coordination": [5.5, 6.1, 6.4, 6.3, 6.5, 6.7, 6.7, 5.4], "bond_A": [2.133, 2.12, 2.139, 2.134, 2.137, 2.142, 2.139, 2.122], "bader_charge_e": [2.63, 2.67, 2.69, 2.68, 2.68, 2.68, 2.67, 2.6]}, "spacings_between_them_A": [1.709, 1.909, 1.823, 1.882, 1.798, 1.929, 1.534], "their_changes_from_the_crystal's_percent": [-6.6, 4.3, -0.4, 2.9, -1.7, 5.4, -16.2], "each_face's_anions_and_any_foreign_ones_inside": {"top": ["1 Cl on 1 cation at 2.40 Å, -0.65 e", "4 O on 3 cations at 2.11 Å, -1.31 e", "1 OH on 1 cation at 1.92 Å, -0.61 e"], "bottom": ["1 Cl on 1 cation at 2.40 Å, -0.67 e", "1 O on 2 cations at 2.02 Å, -1.25 e", "2 O on 3 cations at 2.10 Å, -1.29 e", "1 OH on 3 cations at 2.31 Å, -0.71 e"]}, "cell_A": [[5.062, 0.0, 0.0], [0.0, 7.325, 0.0], [0.0, 0.0, 31.4]], "fractional_positions": {"Cl": "0.8588 0.2371 0.7765; 0.1255 0.0431 0.2235", "H": "0.9155 0.9313 0.7686; 0.5770 0.3120 0.2688", "O": "0.9033 0.8264 0.7500; 0.4850 0.4954 0.7081; 0.5433 0.0124 0.6947; 0.9616 0.5166 0.6942; 0.0505 0.2042 0.6669; 0.9662 0.8184 0.6462; 0.4660 0.7280 0.6441; 0.5241 0.2780 0.6389; 0.9887 0.4831 0.6013; 0.5480 0.9915 0.5889; 0.0622 0.0858 0.5835; 0.5163 0.5238 0.5773; 0.0565 0.7510 0.5466; 0.4896 0.2433 0.5295; 0.9701 0.3422 0.5222; 0.5311 0.7840 0.5216; 0.9580 0.0053 0.4871; 0.5305 0.5041 0.4714; 0.0517 0.6130 0.4640; 0.4735 0.0355 0.4638; 0.0600 0.2673 0.4289; 0.4659 0.7668 0.4116; 0.5506 0.2834 0.4068; 0.9411 0.8795 0.4040; 0.9847 0.5311 0.3656; 0.4817 0.5281 0.3531; 0.5407 0.0269 0.3503; 0.0758 0.1397 0.3459; 0.9974 0.8028 0.3093; 0.4778 0.7718 0.2940; 0.4455 0.2849 0.2906; 0.9057 0.4024 0.2899", "Zr": "0.7326 0.2728 0.7033; 0.7194 0.7381 0.7006; 0.2478 0.4863 0.6521; 0.2908 0.0063 0.6431; 0.7581 0.7432 0.5910; 0.7488 0.2674 0.5825; 0.2679 0.0008 0.5309; 0.2703 0.5275 0.5265; 0.7433 0.2514 0.4720; 0.7386 0.7861 0.4655; 0.2797 0.5027 0.4163; 0.2681 0.0420 0.4067; 0.7151 0.7670 0.3548; 0.7417 0.2917 0.3454; 0.2005 0.5560 0.3065; 0.2660 0.0044 0.2959"}}, "notes_on_the_results": {"doubts": ["By formal charges, the crystal's polarisation and any moved ions leave over 11 μC/cm² on each face. So its energy and stress include those of the field and the changed polarisation throughout it, and aren't its faces' own.", "Any faces with which it leaves its phase are passed over, so its faces needn't be those that it has at other thicknesses.", "The bare film that its change counts from is only metastable, 0.24 J/m² over one that has left the phase, in r²SCAN+rVV10.", "No barrier towards the lower film was calculated, so this one may only rest on a shoulder on the way there."]}, "run_times": ["a crystal's r²SCAN+rVV10 relaxation in VASP, with steps from PET-MAD, 10 runs (12 to 24 atoms): 274 to 1,537 s each on 16 vCPUs (AMD EPYC, Intel Xeon).", "a search of the faces with the learned potential PET-MAD, 6 runs (48 to 52 atoms): 233 to 697 s each on 16 vCPUs (Intel Xeon).", "a film's r²SCAN+rVV10 relaxation in VASP, with steps from PET-MAD, 24 runs (48 to 52 atoms): 327 to 2,246 s each on 16 vCPUs (AMD EPYC, Intel Xeon).", "relaxations with the learned potential PET-MAD, 9 runs (48 to 52 atoms): 41 to 108 s each on 8 vCPUs (AMD EPYC, Intel Xeon).", "a film's single points in VASP, in r²SCAN+rVV10, r²SCAN, PBEsol and the LDA, with Bader's charges by critic2, 2 runs (48 to 52 atoms): 730 to 929 s each on 16 vCPUs (AMD EPYC, Intel Xeon).", "a film's one-shot HSE06 single point in VASP, after one in r²SCAN+rVV10, 2 runs (48 to 52 atoms): 880 to 1,567 s each on 16 vCPUs (AMD EPYC).", "a crystal's single points in VASP, in r²SCAN+rVV10, r²SCAN, PBEsol and the LDA, with Bader's charges by critic2 (12 atoms): 180 s on 8 vCPUs (AMD EPYC).", "a crystal's one-shot HSE06 single point in VASP, after one in r²SCAN+rVV10, 3 runs (12 atoms): 143 to 197 s each on 8 vCPUs (AMD EPYC, Intel Xeon).", "a crystal's single points in VASP, in r²SCAN+rVV10, r²SCAN, PBEsol and the LDA, with Bader's charges by critic2, 2 runs (12 atoms): 179 to 240 s each on 16 vCPUs (AMD EPYC).", "a film's HSE06 single point in VASP, after one in r²SCAN+rVV10 (48 atoms): 4,817 s on 32 vCPUs (Intel Xeon).", "a crystal's HSE06 single point in VASP, after one in r²SCAN+rVV10 (12 atoms): 1,358 s on 32 vCPUs (AMD EPYC).", "a crystal's r²SCAN+rVV10 relaxation in VASP, with steps from PET-MAD, 2 runs (12 atoms): 330 to 446 s each on 8 vCPUs (Intel Xeon).", "a molecule's r²SCAN+rVV10 relaxation in VASP, and its single points in the other functionals (2 atoms): 239 s on 16 vCPUs (AMD EPYC)."]}